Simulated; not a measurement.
{"formula": "Mg12AuIn3", "space_group": "P4/mmm", "property": "orbital make-up of the electronic states", "method": {"name": "r²SCAN, with Löwdin's projections of the states", "program": "our DFT code", "known_error": "In our tests on 61 crystals, our DFT code and VASP agreed within 0.05 eV on a centre and 1 point on a share nine times in ten, but another choice of orbitals often changes a share by 10 to 60% of itself, and typically moves a centre by 0.1 eV, or by 0.3 for an early metal's d and 0.7 for a metal's p."}, "notes": ["Our DFT code projects the states on free atoms' orbitals, made orthogonal by Löwdin's method, and our own script averages over energy, so counts and shares are approximate.", "A shell's centre is the mean energy of the middle 80% of its filled states, over all its element's atoms, and its marks are the means around their 10% and 90% points. Its count includes its share of the bonds, so a formally empty shell has one too.", "Energies are from the Fermi level, and states are counted down to −12 eV, or −17 for In 5s and In 5p. A shell may have gaps between its marks, so its centre is a mean and needn't be a level. Weight in a distant band can pull a mark far out, and the centre too.", "Densities of states are of both spins, and are converged to about 5%, except beside narrow peaks and in dips. Those at the Fermi level are averaged over about 0.1 eV, so beside a steep edge they take in its tail.", "These states are calculated without spin–orbit coupling, which would split Au 5d and In 5p."], "caution": "Some of these results are doubtful; see the notes after them.", "structure": {"cell": {"a": 4.415, "c": 17.516}, "sites": [["Mg", "1a", 0, 0, 0], ["Mg", "1b", 0, 0, 0.5], ["Mg", "2g", 0, 0, 0.242], ["Mg", "4i", 0, 0.5, 0.1135], ["Mg", "4i", 0, 0.5, 0.3713], ["Au", "1c", 0.5, 0.5, 0], ["In", "1d", 0.5, 0.5, 0.5], ["In", "2h", 0.5, 0.5, 0.2428]], "relaxed_in": "r²SCAN", "starting_structure": "a calculated one from the Alexandria database"}, "values": {"filled_shells": {"Au 5d": {"electrons_per_atom": 9.8, "centre_eV": -4.99, "lower_mark_eV": -5.4, "upper_mark_eV": -4.2}, "In 5s": {"electrons_per_atom": 1.7, "centre_eV": -5.6, "lower_mark_eV": -7.7, "upper_mark_eV": -2.0}, "In 5p": {"electrons_per_atom": 3.6, "centre_eV": -2.5, "lower_mark_eV": -5.3, "upper_mark_eV": -0.5}}, "states_at_the_fermi_level_per_eV_per_atom": 0.35, "mean_states_per_eV_per_atom_in_ranges_from_the_fermi_level": {"−1.5 to 0 eV": 0.36, "−0.3 to 0 eV": 0.38, "0 to 0.3 eV": 0.34, "0 to 1.5 eV": 0.37}, "shares_at_the_fermi_level_percent": {"In 5p": 34, "In 5s": 3, "Au 5d": 1, "the rest": 62}, "states_at_the_fermi_level_per_eV_per_atom_of_its_element": {"Au 5d": 0.045, "In 5s": 0.049, "In 5p": 0.64}}, "ground_state": {"method": "r²SCAN", "program": "our DFT code", "energy_above_hull_meV_per_atom": 28, "magnetic_order": "none"}, "notes_on_the_results": {"notes": ["Within 1.5 eV of the Fermi level the density of states, per eV and atom and averaged over about 0.1 eV, is highest (0.41) at +0.80 eV. Within 1.5 eV of the Fermi level it is lowest (0.32) at −1.35 eV.", "The rest of the states lies in shells that aren't named, such as most elements' outer s, or in no orbital, as between the atoms. At the Fermi level it is so large that the named shells are a poor description. Most metals' empty p shells aren't projected on, so their neighbours' counts and shares take in part of that weight."]}, "run_times": {"this_property": ["Our DFT code, r²SCAN single point with density of states (16 atoms, 192 k-points, 900-point k-mesh for the density of states): 26 s on 16 vCPUs (AMD EPYC)."]}}